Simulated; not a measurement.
{"step": "Al(acac)* → Al* + acac*", "abbreviations": {"acac": "acetylacetonate, C5H7O2"}, "face": "Mo(111)", "about": "Part of a network of reactions for the thermal atomic layer deposition of Mo on itself. The slab was cut from the crystal at rev-vdW-DF2's lattice (a = 3.149 Å), and is 9.7 Å thick, with its lowest 50% of atoms held. In rev-vdW-DF2 its surface energy is 8% above that of the lowest face that was tried, (110). In rev-vdW-DF2's tests of this slab with Cl, CO and an adatom, a finer k-mesh than the energies' moved an energy of adsorption by up to 0.03 eV (1.5%), a wider cell (where the site was the same) by 0.010 eV (0.6%), and more held layers by 0.06 eV (3.7%), where the percentages are of those energies' mean size.", "method": "Plane-wave PAW DFT in our DFT code. rev-vdW-DF2 made the structures and vibrations, from starts that learned potentials proposed, and r²SCAN+rVV10, optB88-vdW and RPBE are single points on those structures. optB88-vdW is close kin to rev-vdW-DF2, so their agreement shows little, and RPBE has no dispersion, so it binds large fragments too weakly. A star marks what is adsorbed. Each fragment is alone in its cell on a clean face, where a film that grows is crowded and rough. Energies are electronic, with no zero-point energy unless they say so. The slab is Mo84, with its lowest 42 atoms held, in a cell of 1.20 nm² by 27.5 Å, with a dipole correction. Its k-mesh is 2×2 shifted for structures and 3×3 shifted for energies, which are extrapolated from a Gaussian smearing of 0.2 eV. Each energy had a search for lower electronic states. rev-vdW-DF2's also tested for a magnet, and the other methods have spin only where it found one. Wavenumbers are with the slab held still, so by the reduced mass the stretch of a bond to one of its atoms is too low, by up to about half where that atom is much the lighter. Reactants and products are each at their lowest found, and apart, from runs that aren't among those timed here. Atoms count as bonded within 1.22 times the sum of their covalent radii plus 0.1 Å, and hollows of different stacking aren't told apart.", "search": "The learned potential PET-MAD began 32 scans, and refined the lowest, which it also tried at 24 other places. Another learned potential climbed from 32 copies of the lowest tops. DFT tried 3 of the lowest paths, and a lower one may exist. Moves between sites and conformers are taken to be faster than the step. One calculator jumped between all these structures, which is the likely cause of any warning on its trajectory's energy.", "known_errors": ["Against 15 barriers of small molecules on Ru, Rh, Ir and NiAl, derived from measurements (three are those of functionals that match molecular beams, one of them RPBE), the mean absolute error was 0.41 eV (46% of the mean size) in rev-vdW-DF2, 0.50 (55%) in r²SCAN+rVV10, 0.35 (39%) in optB88-vdW and 0.16 (18%) in RPBE. On average rev-vdW-DF2 put the 7 from the gas 0.56 eV (77%) too low, the 5 splittings on the surface 0.29 eV (31%) too low and the 3 recombinations 0.28 eV (22%) too high. In rev-vdW-DF2, 29 differences between them of over 0.2 eV (0.87 on average) were 58% off, and 86% had the right sign. So rev-vdW-DF2 missed our pass mark (0.2 eV and 25%, with differences under 50% off and 85% right in sign). RPBE met it. Trends between faces are barely tested. No measured case had a halogen, a precursor or a large ligand, or was on Mo or a silicide.", "In all 26 whole reactions that were checked against tabulated enthalpies (of metal halides, carbonyls and RuO₄), all four methods put the way from the gaseous precursor to the film too far uphill, by a mean 1.6 to 1.9 eV a molecule (47% to 57% of the mean size). Their spread doesn't show this error, and how it's shared among the steps is unknown.", "A random 162 steps were searched again on PET-MAD alone, about three times as hard and from another seed. In rev-vdW-DF2 its top was over 0.1 eV lower (about 14% of a typical barrier) in 24, and that much higher in 11. Only 10 of the lower ones were converged saddles that lead to the products, and those were at most 0.5 eV lower.", "As a test of the program alone, VASP made r²SCAN+rVV10 single points on the same structures for 1099 steps of smaller fragments without spin. Its barriers differed from our DFT code's by a mean 0.004 eV (0.6% of their mean size), and by at most 0.03."], "outcome": "The top is a saddle that was converged on DFT's forces, with a negative curvature along its mode. DFT relaxations from its two sides gave the structures before and after it. Those could stop at 0.05 eV/Å, so either may be a shelf and no true minimum. It's the highest point of a path of several stages, not all of which DFT followed. The reactants are still whole on both sides of this saddle, so it only changes how they're bound. ", "top_above_the_reactants_eV": {"rev-vdW-DF2": 0.89, "r²SCAN+rVV10": 0.95, "optB88-vdW": 0.81, "RPBE": 0.79, "range": "0.16 eV, 19% of their mean size (0.14 eV without RPBE)"}, "reaction_energy_eV": {"rev-vdW-DF2": -0.1, "r²SCAN+rVV10": -0.19, "optB88-vdW": -0.08, "RPBE": -0.07, "range": "0.12 eV, 109% of their mean size (0.11 eV without RPBE)", "signs": "agree"}, "rates": {"about": "By transition-state theory, at kT/h over the highest in free energy of the top and the two sides, with no tunnelling, diffusion or count of equivalent paths. Where two fragments meet, a constant is per site, and is to be multiplied by both coverages. The adsorbate's atoms vibrate harmonically on a rigid slab, with imaginary modes and those under 50 cm⁻¹ raised to that, which understates the entropy of what is loosely bound.", "°C": [200, 300, 400], "forward": {"rev-vdW-DF2_zero_point_change_to_the_top_eV": -0.02, "rev-vdW-DF2_prefactor_over_the_top_at_300_°C_per_s": "1.5e+13", "log10_rate_constant_per_s": {"rev-vdW-DF2": [3.9, 5.5, 6.7], "r²SCAN+rVV10": [3.2, 5.0, 6.2], "optB88-vdW": [4.7, 6.2, 7.3], "RPBE": [4.9, 6.4, 7.4], "range": [1.7, 1.4, 1.2], "range_without_RPBE": [1.5, 1.2, 1.1]}}, "backward": {"rev-vdW-DF2_zero_point_change_to_the_top_eV": -0.01, "rev-vdW-DF2_prefactor_over_the_top_at_300_°C_per_s": "1.1e+13", "log10_rate_constant_per_s": {"rev-vdW-DF2": [2.6, 4.4, 5.7], "r²SCAN+rVV10": [1.0, 3.1, 4.6], "optB88-vdW": [3.6, 5.3, 6.4], "RPBE": [3.9, 5.5, 6.6], "range": [2.9, 2.4, 2.0], "range_without_RPBE": [2.6, 2.2, 1.8]}}}, "in_rev-vdW-DF2": {"apart": {"Al(acac)*": "Al to 6 Mo; C to 2 Mo (×2); O to 1 Mo (×2); C to 1 Mo", "Al*": "Al to 7 Mo", "acac*": "C to 2 Mo (×2); O to 2 Mo (×2); C to 1 Mo"}, "along_the_path": {"before": {"eV_against_the_top_on_the_structures_mesh": -0.89, "parting_Al1–O7_Å": 1.88, "bonded": "Al to 6 Mo; C to 2 Mo (×2); O to 1 Mo (×2); C to 1 Mo"}, "top": {"eV_against_the_top_on_the_structures_mesh": 0.0, "parting_Al1–O7_Å": 1.96, "bonded": "Al to 7 Mo; C to 2 Mo; O to 2 Mo; O to 1 Mo"}, "after": {"eV_against_the_top_on_the_structures_mesh": -0.2, "parting_Al1–O7_Å": 2.13, "bonded": "Al to 7 Mo; C to 2 Mo; O to 2 Mo; C to 1 Mo; O to 1 Mo"}}, "at_the_top": {"bonds_to_the_slab_Å": {"Al1–Mo(s)": [2.68, 2.78, 2.78, 2.91, 3.05, 3.05, 3.17], "C6–Mo(s)": [2.45, 2.5], "O7–Mo(s)": [2.21, 2.24], "O15–Mo(s)": [2.0]}, "own_bonds_Å": {"C2–C6": 1.52, "Al1–O7": 1.96, "C6–O7": 1.49, "C6–C8": 1.47, "C8–C10": 1.36, "C10–C11": 1.49, "C10–O15": 1.36}, "bader_charge_e": -0.83, "bader_charges_e": {"Al1": 0.94, "C2": 0.0, "C6": 0.1, "O7": -1.25, "C8": -0.06, "C10": 0.53, "C11": 0.03, "O15": -1.18}, "work_function_eV": {"clean": 4.27, "with_it": 3.95}, "d_band_centre_of_the_bonded_atoms_when_clean_eV": -0.16, "largest_move_of_a_slab_atom_Å": 0.2, "wavenumbers_cm-1": "122i 54 89 116 153 164 172 213 226 228 247 271 273 343 382 431 473 484 562 622 680 746 882 929 982 1006 1012 1029 1154 1171 1293 1338 1352 1402 1409 1410 1427 1569 2871 2903 2941 2955 2973 3035 3068", "structure_Å": "Al1 0.00 0.00 1.08; C2 2.87 -2.97 2.42; H3 2.85 -2.48 3.40; H4 3.64 -2.51 1.79; H5 3.15 -4.03 2.57; C6 1.50 -2.86 1.76; O7 1.30 -1.44 1.39; C8 0.44 -3.40 2.62; H9 0.75 -4.23 3.26; C10 -0.84 -2.96 2.77; C11 -1.84 -3.58 3.69; H12 -2.69 -3.95 3.11; H13 -2.23 -2.83 4.40; H14 -1.40 -4.41 4.26; O15 -1.33 -1.90 2.08; Mo(s) 0.05 0.03 -1.60; Mo(s) -2.44 0.52 -0.67; Mo(s) 0.92 -2.36 -0.62; Mo(s) 1.75 1.97 -0.67; Mo(s) -0.78 2.46 0.05; Mo(s) 2.69 -0.37 0.03; Mo(s) -1.77 -1.92 0.12; Mo(s) 1.70 -4.66 0.11"}}, "run_times": ["a search for a fragment's poses with the learned potential PET-MAD (99 atoms): 1,917 s on 16 vCPUs (Intel Xeon).", "a search for a step's saddles with the learned potential PET-MAD (99 atoms): 3,288 s on 16 vCPUs (Intel Xeon).", "rev-vdW-DF2 search for a saddle and its ends in our DFT code, with the learned potential PET-MAD choosing the steps, 2 runs (99 atoms): 1,302 to 5,082 s each on 16 vCPUs (AMD EPYC).", "rev-vdW-DF2 relaxation of a slab in our DFT code (84 atoms): 71 s on 16 vCPUs (Intel Xeon).", "rev-vdW-DF2 single point on a slab in our DFT code, with a search for lower electronic states, 3 runs (84 to 99 atoms): 73 to 691 s each on 16 vCPUs (AMD EPYC, Intel Xeon).", "r²SCAN+rVV10 single point on a slab in our DFT code, with a search for lower electronic states, 2 runs (84 to 99 atoms): 220 to 503 s each on 16 vCPUs (AMD EPYC, Intel Xeon).", "optB88-vdW single point on a slab in our DFT code, with a search for lower electronic states, 2 runs (84 to 99 atoms): 70 to 82 s each on 16 vCPUs (AMD EPYC).", "RPBE single point on a slab in our DFT code, with a search for lower electronic states, 2 runs (84 to 99 atoms): 80 to 250 s each on 16 vCPUs (AMD EPYC, Intel Xeon).", "searches for saddles and their ends with a learned potential, and not DFT (99 atoms): 36 s on one shared H100.", "rev-vdW-DF2 force constants of an adsorbate by finite differences in our DFT code, 3 runs (99 atoms): 819 to 1,835 s each on 16 vCPUs (AMD EPYC, Intel Xeon)."]}